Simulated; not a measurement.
{"formula": "Cs8Ir3O8", "space_group": "C2/m", "property": "relaxed structure and formation energy", "method": {"name": "r²SCAN+rVV10", "program": "The DFT code, and the DFT code for spin–orbit coupling, in r²SCAN's locally collinear form"}, "notes": ["The values with spin–orbit coupling rest on a further run, with no atom moved and the spins started along c. All the others leave it out.", "The hull is built from a list of measured and predicted phases of these elements, in the same method. Most of those were relaxed by a learned potential and then loosely by DFT, which in a few left the potential's cell as it was.", "In our tests the cohesive energies of 22 transition metals missed by 0.4 eV per atom on average, and a compound carries its elements' errors in proportion.", "The states at the Fermi level are averaged over about 0.1 eV.", "A label such as Cs1 counts that element's sites, in the structure's order.", "The formation energy is relative to bcc Cs, fcc Ir and O₂ molecules.", "Our list of phases has no other structure of this formula, so none was compared.", "Without a U, r²SCAN+rVV10 can turn an insulating oxide or halide with moments into a metal.", "The magnetic orders were compared without spin–orbit coupling, which is strong on Ir, and can change which is lowest.", "r²SCAN+rVV10 can give a metal moments that are too large, or that the real one lacks, and can choose the wrong order."], "caution": "Some of these results are doubtful; see the notes after them.", "values": {"formation_energy_eV_per_atom": -1.23, "energy_above_hull_meV_per_atom": 96, "cohesive_energy_eV_per_atom": 3.96, "band_gap_eV": 0.0, "states_at_fermi_level_per_eV_per_atom": 0.5, "unenhanced_sommerfeld_coefficient_mJ_per_K2_per_mol_of_atoms": 1.19, "density_g_per_cm3": 5.77, "volume_Å3_per_atom": 26.77, "magnetic_order": "ferromagnetic", "kind_of_order_is_decided_in_this_method": false, "net_moment_μB_per_formula_unit": 1.0, "formation_energy_with_spin_orbit_eV_per_atom": -1.234, "band_gap_with_spin_orbit_eV": 0.0, "states_at_fermi_level_with_spin_orbit_per_eV_per_atom": 0.59, "dimensions_of_bonding": 3, "is_polar": false, "nearest_neighbours_Å": {"Ir–O": 1.83, "Cs–O": 2.93}, "neighbours": {"Cs1": "5 O (4 at 2.93 to 3.05 and 1 at 3.91 Å) and 3 Ir (2 at 3.72 and 1 at 3.88 Å) [2 more O at 4.46 Å]", "Cs2 and Cs3": "5 O at 2.97 to 3.23 Å", "Cs4": "5 O at 3.02 to 3.17 Å", "Ir1": "2 O at 1.83 Å (180° apart)", "Ir2": "3 O (2 at 1.83 and 1 at 1.84 Å) [IrO₃ trigonal plane]", "O1": "1 Ir at 1.83 Å and 5 Cs (4 at 2.93 to 3.03 and 1 at 3.91 Å)", "O2, O3 and O4": "1 Ir at 1.83 to 1.84 Å and 5 Cs at 3.00 to 3.23 Å"}, "shortest_distances_of_other_pairs_Å": {"Cs–Ir": 3.61, "Cs–Cs": 3.89}, "lowest_mixture_of_other_formulas": [{"formula": "Cs4IrO4", "space_group": "C2/m", "share_of_atoms": 0.947, "formation_energy_eV_per_atom": -1.4, "structure_is_from": "the Materials Project"}, {"formula": "Ir", "share_of_atoms": 0.053}], "energy_above_that_mixture_meV_per_atom": 96}, "structure": {"cell": {"a": 21.01, "b": 6.007, "c": 8.419, "beta": 106.77}, "sites": [["Cs", "4i", 0.11, 0, 0.458], ["Cs", "4i", 0.1645, 0, 0.9478], ["Cs", "4i", 0.303, 0, 0.7256], ["Cs", "4i", 0.4808, 0, 0.2504], ["Ir", "2a", 0, 0, 0], ["Ir", "4i", 0.313, 0, 0.3008], ["O", "4i", 0.0179, 0, 0.8001], ["O", "4i", 0.2308, 0, 0.3337], ["O", "4i", 0.3243, 0, 0.0938], ["O", "4i", 0.3883, 0, 0.4801]], "relaxed_in": "r²SCAN+rVV10", "before_relaxation": {"source": "a calculated one from the Alexandria database", "space_group": "C2/m", "cell": {"a": 21.886, "b": 6.125, "c": 8.685, "beta": 107.7}, "sites": [["Cs", "4i", 0.1112, 0, 0.445], ["Cs", "4i", 0.1628, 0, 0.9482], ["Cs", "4i", 0.2984, 0, 0.7183], ["Cs", "4i", 0.4791, 0, 0.2478], ["Ir", "2a", 0, 0, 0], ["Ir", "4i", 0.3142, 0, 0.3003], ["O", "4i", 0.0168, 0, 0.804], ["O", "4i", 0.2335, 0, 0.3293], ["O", "4i", 0.3259, 0, 0.0982], ["O", "4i", 0.3867, 0, 0.4829]]}}, "notes_on_the_results": {"notes": ["DFT reaches this structure both by itself and after a learned potential has taken the relaxation's first steps. No distortion of lower symmetry was looked for, except any that an order of spins or orbitals brings, so the crystal may be unstable against one.", "The magnetic order is undecided, since the lowest states are too close to rank with confidence.", "The spins' common axis was held where it started, and another may be lower in energy.", "With spin–orbit coupling, Ir's spin density can point many ways within each atom, and r²SCAN has no unique form for that. The run with it takes the locally collinear form, which follows the spin's direction at each point. The gap and Ir's spin can depend strongly on that choice, and on the code. The projected form, which is the DFT code's default and takes only the spin along one axis, tends to give narrower gaps, and the multicollinear form wider ones. None is known to be the most accurate. We haven't tested this form's energies or densities of states against another code."], "on_the_method": {"known_error": "On compounds with a large volume per atom in our tests, it missed measured formation enthalpies by 0.06 eV per atom and volumes by 1.7% on average. Its competing phases and elements may have used any of our builds. Put on one zero, their energies agreed within 0.13 meV per atom in nine of ten, but about one magnetic run in fifty ended in another state."}}, "run_times": {"relaxation_and_ground_state": ["The learned potential PET-MAD, first guess at the structure, which DFT may not use (19 atoms): 10 s on 4 vCPUs (AMD EPYC).", "r²SCAN+rVV10 single point, 18 runs: from 13 s (19 atoms, 20 k-points, spin-polarised) to 5.0 min (76 atoms, 36 k-points, spin-polarised, light settings) on 16 vCPUs (Intel Xeon), summing to 20 min.", "r²SCAN+rVV10 relaxation, 2 runs (19 atoms, spin-polarised, 7 steps): 40 s (36 k-points) and 58 s (80 k-points) on 16 vCPUs (Intel Xeon).", "r²SCAN+rVV10 single point with band energies, 2 runs (19 atoms, 200 k-points, spin-polarised): 91 s (bands at 41 k-points) and 2.0 min (bands at 156 k-points) on 16 vCPUs (Intel Xeon).", "r²SCAN+rVV10 single point (19 atoms, 48 k-points, with the density of states on a finer mesh, spin-polarised): 2.8 min on 16 vCPUs (Intel Xeon).", "r²SCAN+rVV10+SOC single point (19 atoms, 48 k-points, with the density of states on a finer mesh): 10 min on 16 vCPUs (Intel Xeon).", "Together these used 10 vCPU-hours."]}}